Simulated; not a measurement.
{"reaction": "[SnF(H₂O)₅]³⁺ + 2 e⁻ ⇌ [SnF(H₂O)₃]⁺ + 2 H₂O", "what": "Reduction of Sn(IV) with 1 × fluoride, at a net charge of +3, to Sn(II), with no proton", "ligand": {"name": "fluoride", "as_a_neutral_molecule": "HF", "SMILES_without_its_movable_protons,_and_with_its_donors_numbered": "[F-:1]"}, "about": "An equilibrium in water at 25 °C and infinite dilution, of the sort that decides what wet etches, cleans and polishes dissolve and keep in solution. A complex here has one central atom, and is given in its lowest form found, with whatever number of bound waters that has. Ions and ligands are crossed to fill series, so many of these species would really precipitate, polymerise or react further, or form too slowly to be seen, and none of that is considered.", "series": ["Reduction of M(IV) with 1 × fluoride, at a net charge of +3, to M(II), with no proton", "Reduction of Sn(IV) with 1 × L, at a net charge of +3, to Sn(II), with no proton", "Reduction of Sn(IV) with n × fluoride, at a net charge of +3, to Sn(II), with no proton", "Reduction of Sn(IV) with 1 × fluoride, at a net charge of q, to Sn(II), with no proton"], "method": {"solvent": "There are two models of the water, both inside a continuum. The fuller one gives each solute 12 explicit outer waters, beyond any that are bound to its centre. The other has no outer waters. The continuum has no hydrogen bonds, and hydrates small or highly charged ions too weakly, so without outer waters a reaction that neutralises charge is often too favourable by many powers of ten.", "structures": "The learned potential OrbMol-v2, with a cheap continuum and corrections from DFT, searched the number of bound waters, the donors, the protons' places, the shape and the conformation. The lowest forms were then relaxed in B3LYP-D4 by PySCF, in C-PCM water with SMD's radii, with def2-SVP on H to F, def2-TZVP on heavier atoms (less the main groups' f functions), and diffuse functions on N, chalcogens and halogens. They were ranked by their free energy in ωB97M-V, the main method, less 8 kJ/mol for each bound water, which is our estimate of its gain from outer waters. The lowest was given outer waters, as were any close second and any likely form with one or two more bound waters, which may last only among outer ones. The lowest of those was then taken, by that method and the potential's vibrations, or by DFT's own where those were in doubt. It's used in every method. The model with no outer waters uses the form from which that cluster was begun, which needn't be its own lowest. Except under its clusters, a species is described below as it is with no outer waters.", "outer_waters": "The learned potential searched about 250 arrangements of the outer waters on that form, and B3LYP-D4 relaxed the whole of the likeliest cluster in which the solute keeps its protons and ligands. Its vibrations are from one-sided differences of DFT's forces, less the potential's estimate of their anharmonic error. A solute X has the chemical potential of X(H₂O)₁₂, less that of (H₂O)₁₂ at a twelfth of the liquid's concentration. One minimum so stands for the liquid's many arrangements. Bound waters may come off as it relaxes, which leaves more than 12 outer ones, and those further ones are subtracted at water's own chemical potential. The solute's conformation isn't searched again among the waters, so it may keep an inner hydrogen bond that they would really open. A free ligand, or an ion with only water's ligands, usually has the mean of two or three independent searches. Any CCSD(T) value with outer waters is ωB97M-V's, plus what CCSD(T) changes in the reaction without them, in which each proton is for this counted as H₃O⁺ less H₂O. There is none if a species has another form among the waters.", "free_energies": "All methods share the terms for nuclear motion: a rigid rotor with B3LYP-D4's unscaled harmonic vibrations, from differences of its forces, with Grimme's free-rotor entropy for modes under about 100 cm⁻¹. Small imaginary wavenumbers, which waters' nearly free turns often give, count as real. The terms include the spin's multiplicity and the symmetry number, which for a complex and its clusters is that of its donors on the nearest ideal polyhedron, halved if it's chiral and its ligand isn't. A linear complex has the whole molecule's, if that is larger. Other forms, conformers and orbital degeneracy aren't counted. Solutes are at 1 mol/L, and water is the pure liquid.", "energies": "Final energies are single points by PySCF, in the def2-TZVPD basis with density fitting, in SMD's continuum of water at 25 °C, with SMD18's radii for Br and I and at least 2 Å for each metal. Elements past Kr have def2's scalar-relativistic core potentials, and there is no other relativity, no spin–orbit coupling and no counterpoise correction. The second continuum is C-PCM, with 1.2 times the van der Waals radii (1.32 Å for H, and at least 2.4 Å for metals) and no surface tensions. The values in a vacuum are on the same structures. There most ions with two or more negative charges don't bind their last electrons, which only the basis holds in. CCSD(T) is a composite estimate of its basis limit in a vacuum, with ωB97M-V's solvation energy added: Hartree–Fock in quadruple zeta, MP2's correlation extrapolated from triple and quadruple zeta (both by PySCF), and Psi4's DLPNO-CCSD(T) less its local MP2 in triple zeta, with its normal cut-offs, but for a tight one on pairs and looser ones on triples. The bases are jun-cc-pV(n+d)Z for H, B to F and Al to Cl, cc-pwCVnZ for the d block, and aug-cc-pwCVnZ less its highest diffuse shell for the heavier p block, with core potentials from Cu on. The d block's outer cores and the heavier p block's d shells are correlated, and other cores are frozen. On 14 small reactions of ours, the local approximation was 0.014 eV (0.6% of their mean size) from canonical CCSD(T) on average, and at most 0.04 eV (3%), and bound every complex a little too weakly.", "water": "With outer waters, a water molecule's chemical potential is the step from (H₂O)₁₂ to (H₂O)₁₃, by the means of about 16 searches of each. Without them, it's that of one molecule in the continuum, at 55.34 mol/L.", "protons": "With outer waters, the proton's chemical potential is calculated, as the step from (H₂O)₁₂ to H⁺(H₂O)₁₂. Without them it isn't calculated: its hydration free energy is −1112.5 kJ/mol, which Tissandier and colleagues derived from measurements (as given by Kelly, Cramer and Truhlar, J. Phys. Chem. B 111, 408).", "electrons": "The electron is at the standard hydrogen electrode, with H₂ gas at 1 bar calculated in the same method.", "properties": "Charges, spins and Wiberg's bond orders are of ωB97M-V's orbitals in SMD, in intrinsic atomic orbitals that are built on the free atoms' Hartree–Fock orbitals. The frontier levels are that calculation's too, where the lowest empty one is often a diffuse state, and the dipole is about the centre of mass.", "tests": "Of 464 species that were searched again with twice the starts, 13 came out over 14 kJ/mol lower with outer waters, which is 2.5 powers of ten in a constant, and 13 as much higher. The largest fall was 25 kJ/mol. Of 925 searches of outer waters on ions that had several, 1 ended over 25 kJ/mol above their middle one, or the lower of two. Such a stray is left out, but wouldn't be noticed in a complex with a ligand, which nearly always has only one. In 189 reactions with no outer waters, ωB97M-V/def2-QZVPPD was 2.9 kJ/mol from the main method on average (4.2% of their free energies' mean size). In 189 reactions with no outer waters, ωB97M-V by Psi4 was 0.9 kJ/mol from the main method on average (1.3% of their free energies' mean size).", "runs": "The runs below include those on rival forms, whose warnings needn't apply to the forms that are used."}, "results": [{"model": "with 12 outer waters", "equation": "[SnF(H₂O)₅]³⁺ + 2 e⁻ ⇌ [SnF(H₂O)₃]⁺ + 2 H₂O", "known_error": "Against 76 potentials that were measured, or follow from measured constants, ωB97M-V's values with 12 outer waters were 0.20 V off on average (34% of their mean size), with a mean error of +0.12. The other methods' average misses were: PBE0-D3(BJ) 0.19, r²SCAN-D4 0.31, CCSD(T) 0.08 (on 12). Between like-charged cases that differ only in the ion or the ligand, the 104 changes were off by 35% of their measured mean size, and 96% of the 83 of 0.2 V or more had the right sign. Within one oxidation state, the 46 changes were off by 14% of their measured mean size, and 100% of the 35 of 0.2 V or more had the right sign. The check of ωB97M-V, whose marks were 0.3 V, 50% and 85%, was passed. For the 4 with this ion, the mean error was −0.08. Too few have this case's charges or this ligand to give an error for those.", "scatter": "Independent searches of one solute's outer waters scatter by about 6 kJ/mol, which here is a standard deviation of about 0.04 in the value.", "standard potential against the hydrogen electrode, in V": {"ωB97M-V": 0.29, "PBE0-D3(BJ)": 0.4, "r²SCAN-D4": 0.24, "CCSD(T)": 0.25}, "agreement": "The 4 methods agree in sign, and span 0.16, or 55% of ωB97M-V's value. They share the structures and the model of the water, whose errors aren't in that spread."}, {"model": "with no outer waters", "equation": "[SnF(H₂O)₅]³⁺ + 2 e⁻ ⇌ [SnF(H₂O)₃]⁺ + 2 H₂O", "known_error": "Against 76 potentials that were measured, or follow from measured constants, ωB97M-V's values with no outer waters were 0.47 V off on average (83% of their mean size), with a mean error of +0.43. The other methods' average misses were: PBE0-D3(BJ) 0.36, r²SCAN-D4 0.27, LC-ωPBE-D3(BJ) 0.44, CCSD(T) 0.29 (on 12). Between like-charged cases that differ only in the ion or the ligand, the 104 changes were off by 29% of their measured mean size, and 99% of the 83 of 0.2 V or more had the right sign. Within one oxidation state, the 46 changes were off by 18% of their measured mean size, and 100% of the 35 of 0.2 V or more had the right sign. The check of ωB97M-V, whose marks were 0.3 V, 50% and 85%, was missed. For the 4 with this ion, the mean error was +0.70. Too few have this case's charges or this ligand to give an error for those.", "standard potential against the hydrogen electrode, in V": {"ωB97M-V": 1.19, "PBE0-D3(BJ)": 1.11, "r²SCAN-D4": 1.01, "LC-ωPBE-D3(BJ)": 0.92, "CCSD(T)": 1.06}, "agreement": "The 5 methods agree in sign, and span 0.27, or 23% of ωB97M-V's value. They share the structures and the model of the water, whose errors aren't in that spread.", "in_another_continuum": {"ωB97M-V in C-PCM": 1.69}}], "free_energy's_parts_kJ_per_mol, with H₂ as the reductant": {"ωB97M-V energy in a vacuum": 417.5, "ωB97M-V SMD solvation": 1694.4, "the protons' cited hydration": -2225.1, "B3LYP-D4 nuclear motion, with spin and symmetry": -117.0, "total with no outer waters": -230.2, "ωB97M-V change to the model with outer waters": 175.0, "total with 12 outer waters": -55.2}, "species": [{"species": "[SnF(H₂O)₅]³⁺", "spin": "singlet", "coordination_number": 6, "shape": "octahedral", "opposite_each_other": ["F and H₂O", "H₂O and H₂O", "H₂O and H₂O"], "bonds_to_the_centre": [{"donor": "F", "B3LYP-D4_lengths_Å": [1.933], "ωB97M-V_bond_orders": [0.59]}, {"donor": "H₂O", "B3LYP-D4_lengths_Å": [2.101, 2.104, 2.106, 2.109, 2.109], "ωB97M-V_bond_orders": [0.43, 0.43, 0.42, 0.42, 0.41]}], "ωB97M-V_charges_e": {"Sn": 2.18, "F": -0.6, "H₂O, on average": 0.28}, "most_positive_proton": {"on": "O", "ωB97M-V_charge_e": 0.477, "B3LYP-D4_bond_length_Å": 0.979}, "ωB97M-V_levels_eV": {"highest filled": -14.015, "lowest empty": -0.958}, "ωB97M-V_dipole_D": 14.28, "ωB97M-V_SMD_solvation_energy_kJ_per_mol": -2113.4, "CCSD_T1_diagnostic": 0.0126, "B3LYP-D4_zero_point_energy_kJ_per_mol": 336.3, "symmetry_number": 4, "searched": {"relaxations by the learned potential": 264, "constitutions ranked by DFT": 10, "forms that DFT began to relax": 6}, "other_forms": [{"form": "[SnF(H₂O)₆]³⁺", "spin": "singlet", "shape": "capped trigonal prismatic", "donors": {"F": 1, "H₂O": 6}, "free_energy_above_it_with_no_outer_waters_kJ_per_mol": {"ωB97M-V": 7.7, "PBE0-D3(BJ)": 13.1, "r²SCAN-D4": 3.1, "LC-ωPBE-D3(BJ)": 16.3}}], "B3LYP-D4_harmonic_wavenumbers_cm⁻¹": "54i 83 99 107 121 136 138 159 166 176 182 184 197 216 398 405 428 431 440 490 505 527 528 552 607 797 803 821 829 840 1583 1584 1587 1597 1605 3645 3647 3651 3651 3661 3716 3719 3722 3722 3723", "B3LYP-D4_atoms_Å": "Sn 0.000 0.000 0.000; F 0.912 -1.700 0.128; O -0.956 1.869 -0.205; O -1.723 -0.869 -0.850; O -0.788 -0.183 1.939; O 0.816 0.361 -1.905; O 1.640 1.039 0.816; H 2.101 1.693 0.254; H -1.601 0.315 2.158; H -1.955 -0.626 -1.770; H 1.098 -0.402 -2.449; H -0.650 2.608 0.359; H -0.869 -1.080 2.322; H 0.367 1.003 -2.492; H -1.935 1.887 -0.222; H 1.541 1.427 1.709; H -2.548 -0.868 -0.324", "forms_compared_with_outer_waters": {"about": "Each is from its own search, and as DFT left it. Their free energies are by ωB97M-V and the learned potential's vibrations, and are unsure by about 10 kJ/mol. ", "forms": [{"form": "[SnF(H₂O)₅]³⁺", "spin": "singlet", "shape": "octahedral", "donors": {"F": 1, "H₂O": 5}, "free_energy_kJ_per_mol": 0}, {"form": "[SnF(H₂O)₆]³⁺", "spin": "singlet", "shape": "capped trigonal prismatic", "donors": {"F": 1, "H₂O": 6}, "free_energy_kJ_per_mol": 32}]}, "its_clusters_with_outer_waters": [{"hydrogen_bonds_given_to_the_outer_waters": 10, "hydrogen_bonds_taken_from_them": 0, "ωB97M-V_charge_on_them_e": 1.19, "B3LYP-D4_bonds_to_the_centre_Å": {"F": [1.974], "H₂O": [2.076, 2.082, 2.09, 2.09, 2.114]}, "ωB97M-V_chemical_potential_less_that_with_no_outer_waters_kJ_per_mol": -161.8}], "the_first_cluster's_B3LYP-D4_atoms_Å": "Sn 0.000 0.000 0.000; F -0.279 -1.850 -0.628; O 0.320 1.981 0.584; O -1.920 0.509 -0.623; O -0.605 -0.518 1.917; O 0.751 0.498 -1.912; O 1.940 -0.527 0.572; H 2.632 -0.408 -0.140; H -1.135 0.131 2.493; H -2.012 1.159 -1.422; H 1.724 0.263 -2.004; H 0.889 2.186 1.399; H -0.994 -1.453 2.046; H 0.656 1.478 -2.184; H -0.485 2.600 0.631; H 2.293 -0.230 1.499; H -2.550 0.850 0.097; O -2.029 1.047 3.410; H -1.624 1.932 3.605; H -2.287 0.658 4.260; O 3.998 -2.546 -2.809; H 4.062 -2.513 -3.777; H 4.859 -2.888 -2.518; O 1.575 2.645 2.761; H 2.200 3.381 2.660; H 0.774 3.021 3.209; O -3.472 1.545 1.183; H -3.155 1.296 2.086; H -4.431 1.404 1.159; O -1.693 3.594 0.898; H -2.503 3.032 0.902; H -1.839 4.296 0.246; O 3.285 -0.213 -1.680; H 3.981 0.450 -1.808; H 3.599 -1.051 -2.119; O 1.555 3.504 -5.004; H 1.350 4.388 -5.349; H 2.524 3.464 -4.993; O 0.427 2.956 -2.627; H 0.731 3.595 -1.963; H 0.866 3.204 -3.486; O -2.166 2.125 -2.582; H -2.803 2.825 -2.369; H -1.287 2.571 -2.651; O 2.775 0.206 2.855; H 2.437 -0.378 3.552; H 2.337 1.079 2.998; O -1.555 -2.893 2.256; H -2.349 -3.049 1.719; H -1.836 -3.056 3.172; O -0.869 3.489 3.536; H -1.109 4.181 4.171; H -1.207 3.781 2.658"}, {"species": "[SnF(H₂O)₃]⁺", "spin": "singlet", "coordination_number": 4, "shape": "distorted seesaw", "bonds_to_the_centre": [{"donor": "F", "B3LYP-D4_lengths_Å": [2.04], "ωB97M-V_bond_orders": [0.52]}, {"donor": "H₂O", "B3LYP-D4_lengths_Å": [2.349, 2.474, 2.474], "ωB97M-V_bond_orders": [0.32, 0.25, 0.25]}], "ωB97M-V_charges_e": {"Sn": 1.26, "F": -0.7, "H₂O, on average": 0.15}, "most_positive_proton": {"on": "O", "ωB97M-V_charge_e": 0.439, "B3LYP-D4_bond_length_Å": 0.974}, "ωB97M-V_levels_eV": {"highest filled": -10.162, "lowest empty": 0.566}, "ωB97M-V_dipole_D": 11.25, "ωB97M-V_SMD_solvation_energy_kJ_per_mol": -357.5, "CCSD_T1_diagnostic": 0.0138, "B3LYP-D4_zero_point_energy_kJ_per_mol": 193.7, "symmetry_number": 1, "searched": {"relaxations by the learned potential": 264, "constitutions ranked by DFT": 16, "forms that DFT began to relax": 6}, "other_forms": [{"form": "[SnF(H₂O)₄]⁺", "spin": "singlet", "shape": "square pyramidal", "donors": {"F": 1, "H₂O": 4}, "free_energy_above_it_with_no_outer_waters_kJ_per_mol": {"ωB97M-V": 9.2, "PBE0-D3(BJ)": 8.9, "r²SCAN-D4": 7.7, "LC-ωPBE-D3(BJ)": 11.9}}, {"form": "[SnF(H₂O)₂]⁺", "spin": "singlet", "shape": "trigonal pyramidal", "donors": {"F": 1, "H₂O": 2}, "free_energy_above_it_with_no_outer_waters_kJ_per_mol": {"ωB97M-V": 3.0, "PBE0-D3(BJ)": 2.0, "r²SCAN-D4": 6.3, "LC-ωPBE-D3(BJ)": -0.4}}], "B3LYP-D4_harmonic_wavenumbers_cm⁻¹": "82 87 116 125 131 145 153 161 175 223 274 383 398 453 464 510 534 622 1571 1576 1576 3724 3733 3736 3801 3814 3815", "B3LYP-D4_atoms_Å": "Sn 0.000 0.000 0.000; F -1.641 1.191 -0.224; O -0.070 0.533 2.287; O -1.753 -1.512 0.874; O 1.069 2.229 0.100; H 0.718 1.000 2.616; H -0.197 -0.229 2.880; H -2.389 -1.091 1.478; H -1.421 -2.291 1.352; H 0.624 2.875 0.675; H 1.997 2.222 0.390", "its_clusters_with_outer_waters": [{"hydrogen_bonds_given_to_the_outer_waters": 6, "hydrogen_bonds_taken_from_them": 1, "ωB97M-V_charge_on_them_e": 0.42, "B3LYP-D4_bonds_to_the_centre_Å": {"F": [2.076], "H₂O": [2.246, 2.417, 2.515]}, "ωB97M-V_chemical_potential_less_that_with_no_outer_waters_kJ_per_mol": -19.0}], "the_first_cluster's_B3LYP-D4_atoms_Å": "Sn 0.000 0.000 0.000; F -1.150 1.527 -0.811; O -1.046 0.264 1.970; O -2.160 -1.247 -0.323; O 1.316 1.864 0.796; H -0.704 0.900 2.657; H -1.248 -0.611 2.429; H -2.909 -0.899 0.223; H -1.998 -2.160 0.008; H 0.820 2.647 1.157; H 1.887 1.543 1.539; O -1.499 -3.708 0.793; H -0.640 -4.059 0.506; H -2.108 -4.463 0.751; O -4.198 2.311 2.024; H -5.100 2.663 1.986; H -4.262 1.376 1.701; O -4.186 0.110 5.636; H -3.725 0.919 5.282; H -3.622 -0.211 6.356; O -1.578 -2.066 3.080; H -2.540 -2.003 3.292; H -1.524 -2.701 2.333; O -3.059 2.315 4.552; H -2.096 2.230 4.378; H -3.473 2.338 3.658; O -4.240 -1.605 3.569; H -4.874 -2.315 3.752; H -4.261 -1.000 4.362; O -2.334 3.586 0.413; H -1.946 2.831 -0.086; H -3.027 3.175 0.980; O -0.090 3.909 1.870; H 0.250 4.834 1.876; H -0.948 3.905 1.367; O 0.871 6.500 1.878; H 1.803 6.562 1.615; H 0.839 6.910 2.756; O -0.375 2.091 3.808; H -0.195 2.858 3.203; H 0.418 1.977 4.352; O -4.272 -0.295 1.187; H -4.320 -0.803 2.038; H -5.106 -0.482 0.729; O 2.838 0.819 2.815; H 2.286 0.196 3.315; H 3.139 1.461 3.477"}], "run_times": ["a search by a learned potential (OrbMol-v2, with a cheap continuum), with single points by B3LYP-D4 in C-PCM water in PySCF, 3 runs (3 to 20 atoms): 18 to 113 s each on 8 vCPUs (AMD EPYC, Intel Xeon).", "relaxation of the likeliest forms by B3LYP-D4 in C-PCM water, in PySCF, 2 runs (17 to 20 atoms): 299 to 452 s each on 8 vCPUs (AMD EPYC, Intel Xeon).", "a search by a learned potential (OrbMol-v2, with a cheap continuum), with single points and forces by B3LYP-D4 in C-PCM water in PySCF, 2 runs (17 to 20 atoms): 121 to 172 s each on 8 vCPUs (Intel Xeon).", "relaxation of the likeliest forms by B3LYP-D4 in C-PCM water, in PySCF (3 atoms): 17 s on 4 vCPUs (AMD EPYC).", "vibrations by B3LYP-D4 in C-PCM water, in PySCF, 5 runs (2 to 14 atoms): 5 to 451 s each on 4 vCPUs (AMD EPYC).", "def2-TZVPD single points in PySCF, in four functionals in SMD water, and in ωB97M-V also in C-PCM and a vacuum, 10 runs (2 to 20 atoms): 5 to 590 s each on 4 vCPUs (AMD EPYC, Intel Xeon).", "vibrations by B3LYP-D4 in C-PCM water, in PySCF, 2 runs (17 to 20 atoms): 207 to 381 s each on 16 vCPUs (Intel Xeon).", "a search of outer waters by a learned potential (OrbMol-v2, with a cheap continuum), 4 runs (47 to 56 atoms): 779 to 1,442 s each on 32 vCPUs (AMD EPYC, Intel Xeon).", "relaxation with outer waters by B3LYP-D4 in C-PCM water, in PySCF, 4 runs (47 to 56 atoms): 594 to 1,056 s each on 16 vCPUs (AMD EPYC, Intel Xeon).", "def2-TZVPD single points in PySCF, in three functionals in SMD water, 4 runs (47 to 56 atoms): 655 to 1,354 s each on 16 vCPUs (AMD EPYC, Intel Xeon).", "vibrations with outer waters by B3LYP-D4 in C-PCM water, in PySCF, 4 runs (47 to 53 atoms): 1,084 to 1,530 s each on 32 vCPUs (AMD EPYC, Intel Xeon).", "relaxation by B3LYP-D4 in C-PCM water, in PySCF (2 atoms): 17 s on 4 vCPUs (AMD EPYC)."]}